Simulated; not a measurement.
{"formula": "ZrRuAs", "space_group": "P-62m", "property": "vacancy", "of": {"defect": "Ru vacancy", "charge": 0}, "method": {"name": "r²SCAN supercell, relaxed in a fixed cell", "program": "dft", "known_error": "In 25 pure metals the vacancy's energy was 0.3 eV from the measured one on average and up to 1.1 eV off; no alloy or metallic compound was checked, and of magnetic compounds only two oxides, whose O vacancies were 0.3 and 0.9 eV too high."}, "notes": ["It is in a supercell of 54 atoms that repeats every 10.3 Å.", "In the compound the chemical potential of Ru is at most its element's, and wherever it is lower, the vacancy costs less by as much."], "caution": "The crystal's structure or ground state is in some doubt; see the notes after the results.", "structure": {"cell": {"a": 6.59, "c": 3.926}, "sites": [["Zr", "3f", 0.4182, 0, 0], ["Ru", "3g", 0.7559, 0, 0.5], ["As", "1a", 0, 0, 0], ["As", "2d", "1/3", "2/3", 0.5]], "relaxed_in": "r²SCAN", "starting_structure": "a calculated one from the Materials Project"}, "values": {"formation_energy_with_its_atom_put_in_its_element_eV": 0.8, "the_same_with_no_atom_moved_eV": 1.14, "element_as": "hcp Ru (space group P6_3/mmc)", "change_of_net_moment_muB": 0.0}, "ground_state": {"method": "r²SCAN", "program": "dft", "energy_above_hull_meV_per_atom": 7, "magnetic_order": "none"}, "notes_on_the_results": {"notes": ["Relaxing moves the nearest atoms: 4 As by 0.05 Å inwards on average; 2 Ru by 0.03 Å outwards; 2 Zr by 0.03 Å outwards.", "A learned potential (PET-OMat) gave DFT its first guess, and found no other low minimum by pushing the atoms around this vacancy.", "The remaining notes are on the crystal's structure and ground state.", "The crystal lies 7 meV per atom above another structure of this formula, one built by analogy with a form of ZrRuP, in space group Pnma."]}, "run_times": {"this_property": ["The learned potential PET-OMat, relaxations of a supercell with a vacancy (53 atoms, 1 defect position): 37 s on 16 vCPUs (AMD EPYC).", "r²SCAN relaxation in a fixed cell, 2 runs (3×3×3 k-mesh): 63 s (53 atoms, 5 steps) and 82 s (54 atoms, 7 steps) on 16 vCPUs (AMD EPYC).", "r²SCAN single point, 6 runs: from 36 s (9 atoms, 1,050 k-points) to 3.4 min (54 atoms, 175 k-points) on 16 vCPUs (AMD EPYC), summing to 10 min.", "r²SCAN single point (9 atoms, 162 k-points): 12 s on 4 vCPUs (AMD EPYC).", "Together these used 3.5 vCPU-hours.", "Its runs, timed or not, include those on the perfect crystal, but not any shared ones behind its element's energy."]}}